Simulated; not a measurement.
{"formula": "Ba4AuSi22", "space_group": "Ama2", "property": "relaxed structure and formation energy", "method": {"name": "r²SCAN", "program": "dft", "known_error": "On alloys and other crystals with few anions or none in our tests, it missed measured formation enthalpies by 0.05 eV per atom and volumes by 1.5% on average. Its competing phases and elements may have used any of our builds. Put on one zero, their energies agreed within 0.13 meV per atom in nine of ten, but about one magnetic run in fifty ended in another state."}, "notes": ["A learned potential took the relaxation's first steps, and DFT finished it. No distortion of lower symmetry was looked for, except any that an order of spins or orbitals brings, so the crystal may be unstable against one.", "The values with spin–orbit coupling rest on a further run, with no atom moved. All the others leave it out.", "The hull is built from a list of measured and predicted phases of these elements, in the same method. Most of those were relaxed by a learned potential and then loosely by DFT, which in a few left the potential's cell as it was.", "In our tests the cohesive energies of 22 transition metals missed by 0.4 eV per atom on average, and a compound carries its elements' errors in proportion.", "The states at the Fermi level are averaged over about 0.1 eV.", "A label such as Ba1 counts that element's sites, in the structure's order.", "The formation energy is relative to bcc Ba, fcc Au and diamond Si.", "Our list of phases has no other structure of this formula, so none was compared.", "The relaxed crystal is itself among the listed phases, one from the Materials Project."], "values": {"formation_energy_eV_per_atom": -0.208, "energy_above_hull_meV_per_atom": 40, "cohesive_energy_eV_per_atom": 4.44, "band_gap_eV": 0.0, "states_at_fermi_level_per_eV_per_atom": 0.47, "unenhanced_sommerfeld_coefficient_mJ_per_K2_per_mol_of_atoms": 1.1, "density_g_per_cm3": 4.03, "volume_Å3_per_atom": 20.81, "magnetic_order": "none", "formation_energy_with_spin_orbit_eV_per_atom": -0.212, "band_gap_with_spin_orbit_eV": 0.0, "states_at_fermi_level_with_spin_orbit_per_eV_per_atom": 0.46, "dimensions_of_bonding": 3, "is_polar": true, "nearest_neighbours_Å": {"Si–Si": 2.32, "Au–Si": 2.45, "Ba–Si": 3.3}, "neighbours": {"Ba1": "22 Si at 3.44 to 4.11 Å and 2 Au at 3.59 Å", "Ba2 and Ba4": "23 Si at 3.42 to 4.15 Å and 1 Au at 3.52 to 3.55 Å", "Ba3": "20 Si at 3.30 to 3.46 Å", "Au": "4 Si (2 at 2.45 and 2 at 2.47 Å) and 4 Ba (1 at 3.52, 1 at 3.55 and 2 at 3.59 Å)", "Si1": "4 Si (2 at 2.37 and 2 at 2.43 Å) and 4 Ba at 3.71 Å", "Si2, Si8 and Si14": "4 Si at 2.39 to 2.46 Å and 3 Ba at 3.42 to 3.63 Å [1 more Ba at 4.05 to 4.15 Å]", "Si3 and Si6": "3 Si at 2.41 to 2.49 Å, 1 Au at 2.45 Å and 4 Ba at 3.35 to 3.85 Å", "Si4 and Si13": "4 Si at 2.37 to 2.65 Å and 4 Ba (3 at 3.39 to 3.52 and 1 at 3.96 to 4.11 Å) [more Si from 3.77 Å]", "Si5": "4 Si (1 at 2.43 and 3 at 2.44 Å) and 4 Ba (1 at 3.72 and 3 at 3.77 Å)", "Si7": "3 Si (2 at 2.39 and 1 at 2.45 Å), 1 Au at 2.47 Å and 4 Ba (2 at 3.42, 1 at 3.44 and 1 at 3.89 Å) [8 more Si at 3.84 to 3.94 Å]", "Si9 and Si10": "4 Si at 2.34 to 2.41 Å, 4 Ba (1 at 3.32 to 3.34 and 3 at 3.76 to 3.98 Å) and 1 Au at 3.87 to 3.90 Å [more Si from 3.77 Å]", "Si11 and Si12": "4 Si at 2.32 to 2.42 Å and 4 Ba (1 at 3.30 to 3.36 and 3 at 3.71 to 4.01 Å) [more Si from 3.80 Å]"}, "lowest_mixture_of_other_formulas": [{"formula": "Si", "share_of_atoms": 0.556}, {"formula": "BaSi2", "space_group": "Pnma", "share_of_atoms": 0.222, "formation_energy_eV_per_atom": -0.456, "structure_is_from": "the Materials Project"}, {"formula": "Ba2AuSi3", "space_group": "Fddd", "share_of_atoms": 0.222, "formation_energy_eV_per_atom": -0.658, "structure_is_by_analogy": true}], "energy_above_that_mixture_meV_per_atom": 40}, "structure": {"cell": {"a": 10.457, "b": 14.66, "c": 14.66}, "sites": [["Ba", "4a", 0, 0, 0], ["Ba", "4b", 0.25, 0.1205, 0.3532], ["Ba", "4b", 0.25, 0.2514, 0.7395], ["Ba", "4b", 0.25, 0.3658, 0.1067], ["Au", "4b", 0.25, 0.1238, 0.1132], ["Si", "4a", 0, 0, 0.4867], ["Si", "4b", 0.25, 0.0371, 0.8321], ["Si", "4b", 0.25, 0.1559, 0.9494], ["Si", "4b", 0.25, 0.3413, 0.5264], ["Si", "4b", 0.25, 0.374, 0.364], ["Si", "4b", 0.25, 0.4604, 0.6473], ["Si", "8c", 0.0553, 0.1927, 0.1783], ["Si", "8c", 0.0562, 0.3115, 0.2962], ["Si", "8c", 0.0652, 0.2475, 0.5533], ["Si", "8c", 0.0625, 0.2481, 0.9226], ["Si", "8c", 0.063, 0.4328, 0.74], ["Si", "8c", 0.0661, 0.0637, 0.738], ["Si", "8c", 0.1235, 0.4019, 0.8928], ["Si", "8c", 0.1322, 0.0942, 0.5848]], "relaxed_in": "r²SCAN", "before_relaxation": {"source": "a calculated one from the Materials Project", "space_group": "Ama2", "cell": {"a": 10.505, "b": 14.748, "c": 14.745}, "sites": [["Ba", "4a", 0, 0, 0], ["Ba", "4b", 0.25, 0.1242, 0.3551], ["Ba", "4b", 0.25, 0.252, 0.7397], ["Ba", "4b", 0.25, 0.3681, 0.1129], ["Au", "4b", 0.25, 0.1243, 0.114], ["Si", "4a", 0, 0, 0.4875], ["Si", "4b", 0.25, 0.0371, 0.8322], ["Si", "4b", 0.25, 0.1569, 0.9493], ["Si", "4b", 0.25, 0.3409, 0.5276], ["Si", "4b", 0.25, 0.3739, 0.3656], ["Si", "4b", 0.25, 0.4602, 0.6485], ["Si", "8c", 0.0545, 0.1923, 0.1798], ["Si", "8c", 0.0557, 0.3116, 0.2975], ["Si", "8c", 0.0643, 0.248, 0.5544], ["Si", "8c", 0.0637, 0.2491, 0.9232], ["Si", "8c", 0.0641, 0.4334, 0.7407], ["Si", "8c", 0.0661, 0.064, 0.7385], ["Si", "8c", 0.1276, 0.4027, 0.8938], ["Si", "8c", 0.132, 0.0946, 0.5848]]}}, "notes_on_the_results": {"notes": ["No moments survive from a start with parallel spins."]}, "run_times": {"relaxation_and_ground_state": ["The learned potential PET-MAD, first guess at the structure, which DFT may not use (54 atoms): 23 s on 4 vCPUs (Intel Xeon).", "r²SCAN single point, 3 runs (54 atoms): from 55 s (32 k-points, light settings) to 2.1 min (32 k-points, spin-polarised, light settings) on 4 vCPUs (Intel Xeon 6975P-C), summing to 4.5 min.", "r²SCAN single point (54 atoms, 96 k-points): 75 s on 16 vCPUs (Intel Xeon).", "r²SCAN relaxation (54 atoms, 36 k-points, 7 steps): 68 s on 16 vCPUs (AMD EPYC).", "r²SCAN single point with band energies (54 atoms, 48 k-points, bands at 65 k-points): 75 s on 16 vCPUs (Intel Xeon 6975P-C).", "r²SCAN single point with density of states (54 atoms, 3×3×3 k-mesh, 6×6×6 k-mesh for the density of states): 45 s on 16 vCPUs (AMD EPYC).", "r²SCAN+SOC single point with density of states (54 atoms, 3×3×3 k-mesh, 6×6×6 k-mesh for the density of states): 3.6 min on 16 vCPUs (AMD EPYC).", "Together these used 2.4 vCPU-hours."]}}